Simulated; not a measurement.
{"material": "amorphous ZrO₂", "defect": "Na in place of Zr", "method": "These results are calculated by density functional theory, in the hybrid HSE06 unless a key names another functional. The film is modelled by 6 periodic cells, with no surface, which were chosen from 12 for a low energy and a wide gap. First the learned potential PET-MAD-S 1.6 quenched them from the melt at about 70 K/ps, with springs to keep hot anions from pairing. r²SCAN then aged each by keeping whichever of over 100 local disturbances lowered it, and r²SCAN+rVV10 relaxed it to zero stress. Plain r²SCAN then relaxed its atoms once more. Each site is a random Zr atom of a cell. The film only relaxes about the defect, and isn't melted or annealed with it, so an impurity that was there during growth may be bonded otherwise. Our plane-wave PAW DFT code relaxed each charge at fixed volume and spin, first in r²SCAN (500 eV) from distorted starts and from the neighbouring charges' structures, and then in HSE06 (450 eV) from the best of those, at Γ. Spin–orbit coupling and zero-point motion are left out. Charged cells have Kumagai and Oba's correction, and vertical levels that of Gake et al., both in our own code, with the film's dielectric constants from perturbation theory in r²SCAN, at Γ in one to three of its cells.", "known_error": "In our tests, mostly on vacancies, H and main-group guests in oxides and nitrides, a site's thermodynamic level in HSE06 moved by 0.05 eV in VASP at the same structures (root mean square), by 0.2 in a cell four times as large, and by 0.2 with 60% more starts, which moved a mean of six sites by 0.1. Most hardly moved, and a few by 1 eV or more. Those starts moved HSE06's vertical levels by 0.4 eV, and formation energies in both HSE06 and r²SCAN by 0.2, apart from two sites in Si₃N₄. Where we compared them, HSE06's gaps of such cells lay from about 1.5 eV under measured ones (SiO₂ and AlN) to about 1 over (Nb₂O₅), so whether a level near an edge is in a real film's gap isn't settled.", "check_against_measurements": "In HSE06, eleven vertical levels in amorphous oxides were 0.9 eV from measured absorption, photoemission and detrapping energies (root mean square), which misses our bar of 0.6, though an absorption also has the attraction that these leave out. The error in a change was 1.2 eV, against 2.1 for predicting none. HSE06's thermodynamic levels in two silicate glasses failed against redox potentials in melts: under 80% of pairs were in order, and changes were worse than predicting none. A melt compensates each charge and these cells don't, and the errors follow the defect's charge, by about 1 eV for each unit.", "definitions": "A level is the Fermi level at which two relaxed charges are equal in energy, whatever barrier lies between them. A vertical level keeps the atoms of its first charge, and has no attraction between electron and hole. Each method's edges are its own highest filled and lowest empty levels of the same cell with nothing added. They can be tail states, and they and the film's own traps can lie on the miscoordinated atoms that a fast quench leaves. U is the level at which a charge gains an electron less that at which it loses one. It is given only at sites where every carrier is on or beside the defect, and the spin on the Na changes in both steps with no bond between anions made or broken, so its mean needn't be the difference of the mean levels. A carrier counts as spread if under about half of it lies in a sphere of 15 atoms' volume. So small a cell can't hold a shallow, hydrogen-like state. A state with no unpaired electron is spin-restricted. Each method has its own state of each charge, which is the lowest that it found, except that one with a spread carrier has to be 0.7 eV lower to count, and one with a carrier trapped elsewhere 0.5 eV. Charges that weren't tried can be lower, as the film itself can trap further carriers. A bond is any contact within 0.45 Å of the covalent radii's sum that no third atom bridges at over 80°. Formation energies have the Fermi level at the method's own valence edge, and exchange atoms with bcc Na and ω-Zr. They leave out what the glass itself gained, where undoing the defect shows a gain. If the Na held all the change, its formal valence would be the charge plus 4. An atom's spin or share is that in its Voronoi cell.", "charges_tried": ["−1", "−2", "−3"], "site": "5 of 6", "place_angstrom": [3.07, 7.94, 0.08], "bonds_of_the_Zr_that_was_there_in_r2scan": "O at 2.00, O at 2.04, O at 2.12, O at 2.13, O at 2.15, O at 2.19 Å", "the_host_cells_atoms_by_number_of_bonds_in_r2scan": {"O": {"2": 2, "3": 42, "4": 27, "5": 1}, "Zr": {"5": 1, "6": 13, "7": 16, "8": 6}}, "structure_before_relaxing_made_from_the_r2scan_host": {"lattice_angstrom": [[11.204, 0.225, 0.148], [0.222, 10.818, -0.21], [0.147, -0.21, 11.094]], "positions_angstrom": {"O1": [10.89, 10.2, 6.5], "O2": [0.36, 4.47, 8.98], "O3": [2.7, 1.7, 4.26], "O4": [1.97, 10.28, 7.81], "O5": [10.08, 2.82, 10.54], "O6": [5.48, 2.83, 4.78], "O7": [5.04, 0.45, 3.21], "O8": [6.17, 8.89, 4.09], "O9": [1.92, 9.09, 10.5], "O10": [4.14, 3.15, 9.76], "O11": [0.84, 1.11, 2.37], "O12": [7.77, 1.85, 2.73], "O13": [2.63, 1.55, 0.39], "O14": [1.19, 3.8, 0.32], "O15": [4.67, 7.08, 9.78], "O16": [3.24, 2.9, 6.46], "O17": [1.28, 7.68, 4.29], "O18": [2.52, 5.21, 7.84], "O19": [7.47, 0.06, 6.06], "O20": [2.7, 5.44, 1.47], "O21": [10.28, 1.81, 4.56], "O22": [6.87, 7.38, 0.7], "O23": [0.3, 4.13, 6.04], "O24": [10.19, 2.56, 7.76], "O25": [10.8, 9.93, 1.43], "O26": [4.38, 7.54, 1.71], "O27": [7.12, 6.85, 3.22], "O28": [11.03, 7.25, 10.78], "O29": [4.79, 0.23, 5.97], "O30": [9.69, 4.94, 4.52], "O31": [9.7, 10.87, 9.05], "O32": [9.7, 5.46, 0.85], "O33": [10.07, 2.91, 2.05], "O34": [9.14, 7.84, 1.9], "O35": [2.51, 10.11, 5.38], "O36": [2.15, 5.13, 4.26], "O37": [9.0, 8.88, 10.55], "O38": [9.23, 0.97, 0.76], "O39": [6.36, 2.26, 7.9], "O40": [8.51, 8.19, 6.68], "O41": [6.8, 10.05, 9.03], "O42": [8.43, 10.26, 3.4], "O43": [9.81, 7.74, 4.38], "O44": [4.18, 0.34, 8.48], "O45": [7.2, 5.64, 5.64], "O46": [0.42, 6.78, 6.59], "O47": [3.89, 7.79, 4.62], "O48": [4.35, 9.53, 10.66], "O49": [1.83, 1.82, 8.64], "O50": [10.95, 10.18, 3.94], "O51": [1.6, 7.66, 1.62], "O52": [2.91, 10.03, 2.82], "O53": [8.48, 4.42, 7.31], "O54": [7.82, 2.66, 5.45], "O55": [4.72, 5.53, 3.45], "O56": [4.66, 5.13, 5.95], "O57": [5.74, 7.42, 6.9], "O58": [7.32, 7.23, 9.29], "O59": [0.99, 1.46, 6.32], "O60": [2.79, 7.69, 7.61], "O61": [0.53, 0.34, 10.2], "O62": [7.14, 1.96, 10.75], "O63": [0.31, 8.46, 8.47], "O64": [6.81, 9.99, 0.74], "O65": [9.6, 6.25, 8.82], "O66": [7.54, 4.67, 2.09], "O67": [2.15, 6.25, 10.26], "O68": [5.98, 4.94, 8.21], "O69": [3.77, 3.03, 2.38], "O70": [11.19, 6.23, 2.79], "O71": [7.97, 4.44, 10.28], "O72": [5.27, 4.54, 0.44], "Zr73": [6.42, 3.89, 6.37], "Zr74": [6.74, 1.24, 4.27], "Zr75": [5.82, 5.89, 1.76], "Zr76": [6.13, 8.51, 10.31], "Zr77": [9.62, 4.12, 9.04], "Zr78": [8.42, 3.24, 0.89], "Zr79": [3.2, 1.03, 2.34], "Zr80": [0.26, 2.06, 0.53], "Zr81": [7.96, 0.06, 10.62], "Zr82": [11.11, 0.8, 8.26], "Zr83": [11.08, 8.49, 2.81], "Zr84": [0.84, 6.49, 8.65], "Zr85": [8.92, 6.85, 10.73], "Zr86": [10.99, 9.47, 10.43], "Zr87": [6.07, 3.49, 9.68], "Zr88": [9.68, 0.8, 2.75], "Zr89": [4.27, 6.28, 7.85], "Zr90": [3.67, 3.69, 4.51], "Zr91": [6.09, 0.3, 7.6], "Zr92": [0.67, 5.75, 0.69], "Zr93": [7.34, 8.83, 2.36], "Zr94": [0.93, 0.61, 4.47], "Zr95": [1.55, 3.49, 7.53], "Zr96": [9.26, 9.5, 5.44], "Zr97": [7.84, 6.55, 7.5], "Zr98": [3.29, 3.73, 0.51], "Zr99": [2.96, 0.88, 6.88], "Zr100": [2.69, -0.08, 9.9], "Zr101": [9.7, 3.31, 5.79], "Zr102": [1.42, 8.63, 6.53], "Zr103": [9.01, 5.92, 2.86], "Zr104": [5.75, 6.85, 4.9], "Zr105": [2.85, 6.77, 3.14], "Zr106": [4.32, 9.78, 4.24], "Zr107": [0.25, 5.83, 4.84], "Na108": [3.07, 7.94, 0.08]}}, "gap_in_hse06_ev": 5.26, "gap_in_r2scan_ev": 4.09, "levels": [{"charges": "−1/−2", "above_valence_edge_in_hse06_ev": 2.58, "below_conduction_edge_in_hse06_ev": 2.68, "above_valence_edge_in_r2scan_ev": 1.6, "notes_on_hse06": ["Here the spin changes on the atoms beside the Na, and hardly on the Na itself."]}, {"charges": "−2/−3", "above_valence_edge_in_hse06_ev": 1.48, "below_conduction_edge_in_hse06_ev": 3.78, "above_valence_edge_in_r2scan_ev": 0.93, "notes_on_hse06": ["Here the spin changes on the atoms beside the Na, and hardly on the Na itself."]}, {"charges": "−1/−3", "above_valence_edge_in_hse06_ev": 2.03, "below_conduction_edge_in_hse06_ev": 3.23, "above_valence_edge_in_r2scan_ev": 1.27}], "vertical_levels": [{"from_charge": "−2", "to_charge": "−3", "above_valence_edge_in_hse06_ev": 3.72, "below_conduction_edge_in_hse06_ev": 1.54}], "states_in_hse06": [{"charge": "−1", "unpaired_electrons": 0, "carriers": "on or beside the defect", "lowest_of_the_charges_tried_at_fermi_levels": "below 2.03 eV", "formation_energy_in_r2scan_ev": 10.16, "correction_included_in_hse06_ev": 0.22, "bonds_of_the_added_Na": "O at 2.22, O at 2.29, O at 2.34, O at 2.34, O at 2.37, O at 2.41 Å", "new_bonds_between_anions": ["O9–O63 at 1.45 Å"], "unpaired_electrons_tried_in_either_method": [0, 2], "starts": {"HSE06": 2, "r²SCAN": 27}, "largest_force_ev_per_angstrom": 0.026, "relaxed_positions_of_atoms_that_moved_over_0.15_angstrom": {"O1": [10.98, 9.98, 6.62], "O2": [0.32, 4.55, 8.83], "O3": [2.62, 1.95, 4.09], "O4": [2.1, 10.26, 7.7], "O8": [6.24, 8.94, 4.32], "O9": [1.63, 8.61, 9.77], "O10": [4.12, 3.49, 9.68], "O11": [0.61, 1.07, 2.25], "O14": [1.22, 3.89, 0.84], "O20": [3.67, 5.92, 1.43], "O22": [6.65, 7.34, 0.75], "O25": [10.9, 9.81, 1.49], "O26": [4.51, 8.19, 2.52], "O32": [9.55, 5.5, 0.92], "O34": [9.01, 7.86, 1.99], "O35": [2.57, 10.16, 5.24], "O38": [9.28, 0.76, 0.71], "O44": [4.18, 0.55, 8.44], "O47": [3.76, 7.85, 4.98], "O48": [4.18, 9.61, 10.52], "O51": [1.48, 7.39, 1.77], "O52": [2.82, 10.4, 2.78], "O55": [4.75, 5.62, 3.65], "O60": [2.82, 7.56, 7.68], "O63": [0.65, 8.56, 8.71], "O65": [9.39, 6.16, 8.92], "O67": [2.12, 5.67, 10.52], "O68": [6.14, 4.93, 8.22], "O69": [3.74, 3.3, 2.31], "O70": [10.99, 6.21, 2.92], "O72": [5.45, 4.36, 0.46], "Zr76": [5.9, 8.46, 10.3], "Zr79": [3.39, 1.3, 2.27], "Zr84": [1.22, 6.45, 8.81], "Zr86": [10.87, 9.57, 10.62], "Zr89": [4.37, 6.17, 7.94], "Zr92": [0.42, 5.8, 0.79], "Zr93": [7.17, 8.81, 2.42], "Zr94": [1.02, 0.63, 4.29], "Zr98": [3.28, 4.23, 0.37], "Zr102": [1.69, 8.54, 6.4], "Zr103": [8.89, 5.94, 2.98], "Zr105": [2.97, 6.91, 3.21], "Zr106": [4.3, 9.71, 4.04], "Na108": [2.98, 7.87, 0.2]}}, {"charge": "−2", "unpaired_electrons": 1, "carriers": "on or beside the defect", "formation_energy_in_r2scan_ev": 11.77, "correction_included_in_hse06_ev": 0.59, "bonds_of_the_added_Na": "O at 2.20, O at 2.23, O at 2.29, O at 2.37, O at 2.40, O at 2.40, O at 2.75 Å", "atoms_with_most_spin": [{"atom": "O63", "spin": 0.52, "from_the_added_atom_angstrom": 4.1, "bonds": "Zr at 2.12, Zr at 2.14, Zr at 2.29 Å"}, {"atom": "O9", "spin": 0.47, "from_the_added_atom_angstrom": 2.2, "bonds": "Zr at 2.10, Zr at 2.19, Na at 2.20, Zr at 2.70 Å"}], "other_minima": [{"uncorrected_energy_over_this_in_hse06_ev": -0.07, "unpaired_electrons": 1, "carriers": "some trapped elsewhere in the film"}, {"uncorrected_energy_over_this_in_hse06_ev": 0.31, "unpaired_electrons": 1}], "unpaired_electrons_tried_in_either_method": [1], "starts": {"HSE06": 3, "r²SCAN": 13}, "largest_force_ev_per_angstrom": 0.01, "relaxed_positions_of_atoms_that_moved_over_0.15_angstrom": {"O2": [0.34, 4.59, 8.82], "O3": [2.62, 1.94, 4.05], "O8": [6.26, 8.94, 4.36], "O9": [1.85, 8.82, 10.05], "O10": [4.11, 3.38, 9.74], "O11": [0.58, 1.06, 2.27], "O14": [1.25, 3.9, 0.85], "O20": [3.68, 5.93, 1.44], "O22": [6.68, 7.35, 0.75], "O26": [4.61, 8.19, 2.51], "O47": [3.81, 7.83, 4.94], "O48": [4.3, 9.69, 10.65], "O51": [1.5, 7.41, 1.78], "O52": [2.83, 10.38, 2.81], "O55": [4.77, 5.6, 3.65], "O58": [7.31, 7.36, 9.36], "O65": [9.4, 6.19, 8.93], "O67": [2.17, 5.68, 10.52], "O69": [3.78, 3.27, 2.27], "O70": [11.01, 6.22, 2.89], "O71": [7.97, 4.27, 10.26], "O72": [5.46, 4.43, 0.43], "Zr76": [5.92, 8.5, 10.33], "Zr79": [3.41, 1.26, 2.26], "Zr84": [1.23, 6.51, 8.82], "Zr92": [0.46, 5.81, 0.77], "Zr93": [7.15, 8.81, 2.43], "Zr94": [1.02, 0.61, 4.3], "Zr98": [3.3, 4.24, 0.38], "Zr105": [2.99, 6.91, 3.22], "Zr106": [4.32, 9.7, 4.09], "Na108": [3.06, 7.89, 0.26]}}, {"charge": "−3", "unpaired_electrons": 0, "lowest_of_the_charges_tried_at_fermi_levels": "above 2.03 eV", "formation_energy_in_r2scan_ev": 12.7, "correction_included_in_hse06_ev": 1.12, "bonds_of_the_added_Na": "O at 2.14, O at 2.21, O at 2.21, O at 2.22, O at 2.28 Å", "other_minima": [{"uncorrected_energy_over_this_in_hse06_ev": 0.38, "unpaired_electrons": 0}], "unpaired_electrons_tried_in_either_method": [0], "starts": {"HSE06": 3, "r²SCAN": 13}, "largest_force_ev_per_angstrom": 0.013, "relaxed_positions_of_atoms_that_moved_over_0.15_angstrom": {"O2": [0.32, 4.56, 8.81], "O3": [2.61, 2.04, 4.07], "O7": [5.31, 0.22, 3.17], "O9": [2.23, 9.23, 10.4], "O10": [4.19, 2.78, 9.9], "O11": [0.49, 1.06, 2.28], "O13": [2.35, 1.55, 0.43], "O15": [4.71, 7.4, 9.59], "O20": [2.7, 5.32, 1.65], "O23": [0.36, 4.1, 5.88], "O24": [10.37, 2.72, 7.7], "O26": [4.56, 7.56, 1.97], "O31": [9.39, 11.32, 8.68], "O32": [9.67, 5.61, 0.75], "O33": [10.0, 3.1, 2.02], "O37": [9.35, 9.06, 10.38], "O48": [4.59, 10.26, 10.98], "O52": [3.01, 10.34, 2.77], "O58": [7.37, 7.51, 9.34], "O61": [0.39, 0.31, 10.1], "O64": [7.02, 9.91, 0.74], "O65": [9.41, 6.24, 8.92], "O67": [2.21, 5.96, 10.29], "O69": [4.17, 2.7, 1.95], "O71": [7.9, 4.25, 10.26], "O72": [5.11, 4.77, 0.23], "Zr76": [6.03, 8.62, 10.36], "Zr79": [3.84, 0.72, 1.77], "Zr81": [8.13, 0.06, 10.49], "Zr84": [1.11, 6.47, 8.68], "Zr85": [8.97, 7.1, 10.73], "Zr86": [11.45, 9.33, 10.6], "Zr94": [1.1, 0.74, 4.23], "Zr100": [2.68, 0.08, 9.87], "Na108": [3.16, 7.81, 0.19]}}]}